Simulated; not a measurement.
{"formula": "Ba2V(BO3)2", "space_group": "C2/m", "property": "relaxed structure and formation energy", "method": {"name": "r²SCAN+U (U = 1 eV on V)", "program": "dft", "known_error": "On oxides and halides with a U in our tests, it missed measured formation enthalpies by 0.03 eV per atom and volumes by 1% on average. Its competing phases and elements may have used one too. Put on one zero, their energies agreed within 0.13 meV per atom in nine of ten, but about one magnetic run in fifty ended in another state."}, "notes": ["A learned potential took the relaxation's first steps, and DFT finished it. No distortion of lower symmetry was looked for, except any that an order of spins or orbitals brings, so the crystal may be unstable against one.", "The hull is built from a list of measured and predicted phases of these elements, in the same method. Most of those were relaxed by a learned potential and then loosely by DFT, which in a few left the potential's cell as it was.", "The energies of the metals with a U, and of O₂, F₂ and Cl₂, each have a shift that is fitted to measured formation enthalpies.", "A label such as O1 counts that element's sites, in the structure's order.", "The formation energy is relative to bcc Ba, V's fitted energy, α-rhombohedral B and O₂'s fitted energy.", "Our list of phases has no other structure of this formula, so none was compared.", "Its gap is called direct or indirect in the zone of the magnetic cell, which is twice as large as the crystal's primitive cell and folds its bands.", "In our tests on oxides, the gap in r²SCAN with a U missed measured ones by 0.5 eV on average, and was about as often too wide as too narrow.", "r²SCAN+U can choose the wrong magnetic order, or give one to a crystal that really has none."], "caution": "Some of these results are doubtful; see the notes after them.", "structure": {"cell": {"a": 9.407, "b": 5.352, "c": 6.343, "beta": 118.47}, "sites": [["Ba", "4i", 0.2168, 0, 0.6785], ["V", "2a", 0, 0, 0], ["B", "4i", 0.4232, 0, 0.2323], ["O", "4i", 0.2654, 0, 0.1912], ["O", "8j", 0.0033, 0.2767, 0.2511]], "relaxed_in": "r²SCAN+U (U = 1 eV on V)", "before_relaxation": {"source": "a calculated one from the Open Quantum Materials Database", "space_group": "C2/m", "cell": {"a": 9.479, "b": 5.35, "c": 6.327, "beta": 118.43}, "sites": [["Ba", "4i", 0.2158, 0, 0.6809], ["V", "2a", 0, 0, 0], ["B", "4i", 0.4269, 0, 0.2338], ["O", "4i", 0.2672, 0, 0.1814], ["O", "8j", 0.0084, 0.2762, 0.258]]}}, "values": {"formation_energy_eV_per_atom": -2.917, "energy_above_hull_meV_per_atom": 0, "band_gap_eV": 2.87, "gap_is_direct": false, "least_direct_gap_eV": 2.99, "density_g_per_cm3": 5.24, "volume_Å3_per_atom": 12.76, "magnetic_order": "antiferromagnetic", "kind_of_order_is_decided_in_this_method": true, "net_moment_μB_per_formula_unit": 0.0, "dimensions_of_bonding": 3, "is_polar": false, "nearest_neighbours_Å": {"B–O": 1.38, "V–O": 2.16, "Ba–O": 2.73}, "neighbours": {"Ba": "10 O at 2.73 to 3.33 Å [2 more O at 3.54 Å]", "V": "6 O (4 at 2.16 and 2 at 2.19 Å) [VO₆ octahedron, angles 86 to 94°]", "B": "3 O (1 at 1.38 and 2 at 1.39 Å)", "O1": "1 B at 1.38 Å, 1 V at 2.19 Å (B–O–V 160°) and 4 Ba (2 at 2.78, 1 at 3.06 and 1 at 3.33 Å)", "O2": "1 B at 1.39 Å, 1 V at 2.16 Å (B–O–V 135°) and 3 Ba (1 at 2.73, 1 at 2.75 and 1 at 2.90 Å)"}, "shortest_distances_of_other_pairs_Å": {"Ba–B": 3.1, "Ba–V": 3.5, "Ba–Ba": 3.6}, "lowest_mixture_of_other_formulas": [{"formula": "Ba3V(BO3)3", "space_group": "R-3", "share_of_atoms": 0.97, "formation_energy_eV_per_atom": -2.994, "structure_is_by_analogy": true}, {"formula": "V", "share_of_atoms": 0.03}], "energy_above_that_mixture_meV_per_atom": -14}, "notes_on_the_results": {"notes": ["Through its 10 O, Ba shares faces with 3 Ba and 2 V, edges with 2 Ba, 2 V and 3 B, and corners with 8 Ba and 4 B. Through its 6 O, V shares faces with 4 Ba, edges with 4 Ba, and corners with 6 B. Through its 3 O, B shares edges with 3 Ba, and corners with 4 Ba and 3 V.", "The lowest calculated mixture of competing phases rests on the fitted energy of V, with which that metal's compounds are usually off by 0.1 eV for each of its atoms, and seldom by over 0.3. Alloys and other metal-rich compounds of V are left out in r²SCAN+U, and one of them might lower the mixture.", "Occupations of the d shells' natural orbitals, out of 1 for each spin, with U = 1 eV on V: V, majority 0.99 × 3, 0.14, 0.12 and minority 0.12, 0.11, 0.04 × 2, 0.03."]}, "run_times": {"relaxation_and_ground_state": ["The learned potential PET-OMat, first guess at the structure, which DFT may not use (11 atoms): 17 s on 4 vCPUs (Intel Xeon).", "r²SCAN+U single point, 10 runs: from 9 s (11 atoms, 100 k-points, spin-polarised, light settings) to 20 s (22 atoms, 30 k-points, spin-polarised, light settings) on 4 vCPUs (AMD EPYC), summing to 2.2 min.", "r²SCAN+U single point, 4 runs (spin-polarised): from 5 s (22 atoms, 50 k-points, light settings) to 34 s (22 atoms, 144 k-points) on 16 vCPUs (AMD EPYC), summing to 64 s.", "r²SCAN+U relaxation (11 atoms, 60 k-points, spin-polarised, 7 steps): 13 s on 16 vCPUs (AMD EPYC).", "r²SCAN+U single point with band energies, 4 runs (22 atoms, 144 k-points, spin-polarised): from 20 s (bands at 30 k-points) to 54 s (bands at 29 k-points) on 16 vCPUs (AMD EPYC), summing to 2.6 min.", "Together these used 73 vCPU-minutes."]}}